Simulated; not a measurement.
{"material": "RhSi on H-terminated diamond(111)", "family": "contacts to diamond", "design": {"semiconductor": "diamond", "face": "(111)", "contact": "RhSi", "termination": "H"}, "name": "RhSi on H-terminated diamond(111)", "semiconductor": "diamond", "semiconductor_face": "(111)", "contact": "RhSi", "contact_structure": "FeSi type", "contact_space_group": "P2_13", "spin": "none, so any magnetic order is left out", "terminating_element": "H", "segregated_element": null, "method": "Periodic cells of alternating semiconductor and contact, each with two interfaces and its own orientation of the contact, which takes the strain. The learned potential PET-MAD chose each cell's endings and arrangement. Our DFT code then relaxed all but the semiconductor's middle in r²SCAN (PAW, 480 eV). A barrier joins r²SCAN's Fermi level to the bulk's HSE06 band edges through the electrostatic potential in that middle, with spin–orbit coupling in the valence edge. It and the interface energy are means of the cell's two interfaces. The interface energy is against the bulk semiconductor and the strained contact, whose strain energy is the learned potential's, at the chemical potentials given, which are in the middle of any range that is left free, and against the pure element for any added atoms. That with no reservoir has each cell at the potentials that favour it least, of those that the two crystals allow. A relaxation has settled once its forces are under 0.12 eV/Å and the next step promises under 0.03 eV, or once they are under 0.35 eV/Å and two steps have gained under 0.03 eV.", "check_against_measurements": {"summary": "This method failed its comparison with measurements on such contacts. Against published hole barriers of 38 contacts on bare or terminated diamond, it was 0.62 eV off (root mean square), and 0.31 eV too high on average. The difference between two contacts or terminations was 0.66 eV off, which ties with the 0.67 eV of predicting none. Compounds and interface energies are unchecked. That comparison came before terminated faces were made to keep their order, and a rerun of most of those cases was no better. The calculated gap is 5.30 eV, against a measured 5.47 (as quoted by Baumann and Nemanich, Journal of Applied Physics 83, 2072, 1998). So these values are this method's, and aren't known to be a real contact's.", "properties": {}}, "notes": ["every interface is clean and at 0 K; the search lets the outer 3 to 4 Å of each crystal mix, which for a reactive metal can take up most or all of the contact, as that may be only 11 Å thick", "the search is short and can miss the lowest arrangement, and the barriers have no image lowering or band bending", "the k-mesh is shifted to leave out the zone's centre, so states at a band's very edge aren't sampled; a negative barrier means that the Fermi level lies in the band, and its size is rough", "VASP supplied the band edges' small steps from the k-mesh to the true extrema, and the spin–orbit shift", "each face has one terminating atom for each of its outer atoms, and the search favoured arrangements that keep that layer on it under the contact"], "caution": "Some of these results are doubtful; see the notes after them.", "electron_barrier_eV": 4.71, "hole_barrier_eV": 0.59, "hse06_band_gap_eV": 5.3, "interface_energy_J_per_m2": 0.68, "interface_energy_with_no_reservoir_J_per_m2": 0.85, "values_are": "means over the cells", "cells_without_a_result": 0, "barrier_standard_error_eV": 0.11, "barrier_standard_error_is": "from the difference between a cell's two interfaces", "chemical_potentials_against_the_elements_eV": {"C": 0.0, "Rh": -0.81, "Si": -0.81}, "cells": [{"contact_face": "(111)", "contact_strains_percent": [0.6, 0.6], "area_angstrom2": 38.4, "formula": "C154H14Rh20Si19", "electron_barrier_eV": 4.7, "hole_barrier_eV": 0.59, "interface_energy_J_per_m2": 0.69, "rough_electron_barriers_at_the_semiconductors_upper_and_lower_faces_from_the_field_in_its_middle_eV": [4.86, 4.55], "k_mesh": [6, 6, 1], "largest_force_eV_per_angstrom": 0.248, "relaxation_settled": true, "thickest_mixed_layer_angstrom": 0.0, "contact_atoms": 39, "contact_atoms_over_3.6_angstrom_from_the_semiconductors": 35, "structure_from_the_learned_potential": {"lattice_angstrom": [[-1.259, 6.541, 0.0], [-5.035, -4.361, 0.0], [-0.063, -0.088, 40.149]], "species": ["Rh", "Rh", "Rh", "Si", "Rh", "Si", "Si", "Si", "Rh", "Rh", "Rh", "H", "H", "H", "H", "H", "H", "H", "C", "C", "C", "C", "C", "C", "C", "C", "C", "C", "C", "C", "C", "C", "C", "C", "C", "C", "C", "C", "C", "C", "C", "C", "C", "C", "C", "C", "C", "C", "C", "C", "C", "C", "C", "C", "C", "C", "C", "C", "C", "C", "C", "C", "C", "C", "C", "C", "C", "C", "C", "C", "C", "C", "C", "C", "C", "C", "C", "C", "C", "C", "C", "C", "C", "C", "C", "C", "C", "C", "C", "C", "C", "C", "C", "C", "C", "C", "C", "C", "C", "C", "C", "C", "C", "C", "C", "C", "C", "C", "C", "C", "C", "C", "C", "C", "C", "C", "C", "C", "C", "C", "C", "C", "C", "C", "C", "C", "C", "C", "C", "C", "C", "C", "C", "C", "C", "C", "C", "C", "C", "C", "C", "C", "C", "C", "C", "C", "C", "C", "C", "C", "C", "C", "C", "C", "C", "C", "C", "C", "C", "C", "C", "C", "C", "C", "C", "C", "C", "C", "C", "C", "C", "C", "H", "H", "H", "H", "H", "H", "H", "Rh", "Si", "Si", "Si", "Rh", "Rh", "Rh", "Si", "Rh", "Si", "Si", "Si", "Rh", "Rh", "Rh", "Si", "Rh", "Si", "Si", "Si", "Rh", "Rh", "Rh", "Si", "Rh", "Si", "Si", "Si"], "cartesian_positions_angstrom": [[-1.514, 3.543, -16.7], [-4.728, -3.041, -16.696], [-3.712, -0.355, -16.696], [-1.215, -0.68, -15.772], [-3.735, 2.227, -15.436], [-1.472, 2.079, -14.669], [-3.485, -2.285, -14.662], [-4.988, 0.341, -14.657], [-2.187, 4.258, -14.089], [-2.742, -0.132, -14.086], [-5.013, -3.994, -14.085], [-2.514, -0.015, -11.62], [-2.509, 4.359, -11.619], [-6.294, 2.183, -11.619], [-3.78, -2.179, -11.606], [-3.771, 2.187, -11.61], [-1.256, 2.182, -11.604], [-5.027, 0.005, -11.603], [-3.773, -2.178, -10.506], [-3.774, 2.184, -10.509], [-1.255, 2.185, -10.504], [-2.515, 0.004, -10.505], [-2.511, 4.361, -10.505], [-5.032, 0.001, -10.503], [-1.254, 6.547, -10.505], [-1.254, 5.091, -10.024], [-2.512, -1.452, -10.025], [-5.031, 2.911, -10.019], [-3.773, 0.73, -10.022], [-1.254, 0.731, -10.023], [-2.515, 2.909, -10.022], [-5.03, -1.453, -10.017], [-1.252, 5.091, -8.474], [-3.771, 0.727, -8.475], [-5.032, -1.451, -8.473], [-1.254, 0.726, -8.475], [-2.513, 2.909, -8.473], [-2.516, -1.448, -8.474], [-5.033, 2.908, -8.472], [-1.254, 3.637, -7.958], [-5.028, 1.455, -7.96], [-1.254, -0.727, -7.961], [-2.513, 1.454, -7.961], [-3.775, -0.725, -7.957], [-3.773, 3.637, -7.962], [-5.033, -2.905, -7.962], [-5.034, 1.457, -6.42], [-1.256, -0.724, -6.421], [-1.254, 3.635, -6.416], [-2.512, 1.454, -6.419], [-3.774, -0.726, -6.417], [-5.033, -2.908, -6.423], [-3.774, 3.634, -6.419], [-2.514, 0.0, -5.904], [-3.776, -2.18, -5.905], [-1.256, 6.543, -5.903], [-1.253, 2.181, -5.907], [-3.774, 2.179, -5.906], [-5.031, 0.004, -5.907], [-2.514, 4.365, -5.908], [-3.775, -2.18, -4.365], [-1.257, 2.182, -4.367], [-2.517, -0.0, -4.364], [-3.776, 2.182, -4.366], [-5.034, 0.002, -4.368], [-5.033, -4.36, -4.364], [-2.516, 4.363, -4.368], [-5.033, -1.452, -3.852], [-1.257, 5.088, -3.851], [-3.775, 0.728, -3.853], [-5.034, 2.909, -3.853], [-1.257, 0.727, -3.852], [-2.517, 2.908, -3.853], [-2.518, -1.454, -3.852], [-5.036, -1.454, -2.313], [-1.259, 5.088, -2.313], [-3.777, 0.727, -2.313], [-5.036, 2.907, -2.313], [-1.259, 0.727, -2.313], [-2.518, 2.907, -2.313], [-2.518, -1.454, -2.313], [-3.777, -0.727, -1.799], [-5.036, 1.454, -1.799], [-2.518, 1.454, -1.799], [-3.777, 3.634, -1.799], [-5.036, -2.907, -1.799], [-1.259, 3.634, -1.799], [-1.259, -0.727, -1.799], [-3.777, -0.727, -0.257], [-5.036, 1.454, -0.257], [-2.518, 1.454, -0.257], [-3.777, 3.634, -0.257], [-5.036, -2.907, -0.257], [-1.259, 3.634, -0.257], [-1.259, -0.727, -0.257], [-2.518, 0.0, 0.257], [-3.777, 2.18, 0.257], [-1.259, 2.18, 0.257], [-2.518, 4.361, 0.257], [-3.777, -2.18, 0.257], [-5.036, 0.0, 0.257], [-1.259, 6.541, 0.257], [-2.518, 0.0, 1.799], [-3.777, 2.18, 1.799], [-1.259, 2.18, 1.799], [-2.518, 4.361, 1.799], [-3.777, -2.18, 1.799], [-5.036, 0.0, 1.799], [-1.259, 6.541, 1.799], [-1.259, 0.727, 2.313], [-2.518, 2.907, 2.313], [-5.036, -1.454, 2.313], [-1.259, 5.088, 2.313], [-2.518, -1.454, 2.313], [-3.777, 0.727, 2.313], [-5.036, 2.907, 2.313], [-1.261, 0.725, 3.852], [-2.518, 2.904, 3.852], [-5.038, -1.456, 3.852], [-1.261, 5.085, 3.852], [-2.518, -1.455, 3.852], [-3.78, 0.724, 3.852], [-5.038, 2.905, 3.852], [-1.26, 3.632, 4.365], [-5.038, -2.91, 4.365], [-2.521, 1.451, 4.366], [-3.777, 3.631, 4.364], [-3.778, -0.73, 4.365], [-5.038, 1.451, 4.366], [-1.259, -0.728, 4.366], [-3.781, -0.732, 5.904], [-1.264, 3.629, 5.906], [-5.039, -2.911, 5.905], [-2.521, 1.449, 5.905], [-5.039, 1.449, 5.905], [-3.779, 3.63, 5.904], [-1.263, -0.732, 5.905], [-5.039, -0.004, 6.415], [-3.779, -2.184, 6.416], [-5.038, -4.365, 6.417], [-2.522, 4.357, 6.419], [-1.262, 2.175, 6.418], [-3.78, 2.177, 6.417], [-2.522, -0.005, 6.416], [-5.041, -0.005, 7.955], [-3.783, -2.186, 7.957], [-5.039, -4.366, 7.958], [-3.783, 2.172, 7.958], [-2.524, 4.356, 7.958], [-1.263, 2.177, 7.958], [-2.522, -0.006, 7.957], [-3.782, 0.719, 8.47], [-5.039, -1.456, 8.474], [-5.039, 2.902, 8.471], [-1.262, 0.721, 8.47], [-1.265, 5.082, 8.47], [-2.524, 2.902, 8.47], [-2.524, -1.459, 8.473], [-3.784, 0.722, 10.015], [-5.041, -1.46, 10.02], [-5.041, 2.902, 10.015], [-2.522, 2.902, 10.015], [-1.264, 0.723, 10.019], [-1.266, 5.081, 10.02], [-2.525, -1.46, 10.02], [-5.042, 1.449, 10.5], [-3.782, 3.627, 10.497], [-5.04, -2.913, 10.507], [-2.525, 1.448, 10.496], [-1.264, 3.627, 10.506], [-3.784, -0.73, 10.502], [-1.266, -0.731, 10.497], [-5.04, 1.452, 11.598], [-3.779, 3.628, 11.596], [-5.042, -2.924, 11.607], [-2.523, 1.451, 11.595], [-1.26, 3.63, 11.606], [-3.784, -0.731, 11.602], [-1.262, -0.731, 11.623], [-1.274, -0.755, 13.902], [-5.356, 1.14, 14.614], [-3.885, 4.013, 14.618], [-2.132, 1.302, 14.623], [-3.716, -0.389, 15.353], [-1.625, 3.492, 15.357], [-4.773, -3.18, 15.359], [-1.274, -0.752, 16.251], [-3.792, 2.15, 16.632], [-1.446, 2.001, 17.229], [-3.576, -2.284, 17.232], [-5.097, 0.192, 17.227], [-2.294, 4.148, 18.061], [-2.816, -0.147, 18.06], [-5.014, -4.09, 18.063], [-3.796, 2.148, 18.994], [-5.053, -1.487, 19.281], [-2.714, -1.651, 19.969], [-1.046, 4.98, 19.973], [-1.331, 0.93, 19.973], [-3.566, 0.498, 20.76], [-5.342, 2.772, 20.762], [-2.483, 3.173, 20.76], [-5.057, -1.491, 21.704], [-1.28, -0.763, 21.973], [-5.232, 1.274, 22.706], [-2.33, 1.332, 22.708], [-3.834, 3.823, 22.707]]}, "structure_relaxed_in_r2scan": {"lattice_angstrom": [[-1.259, 6.541, 0.0], [-5.035, -4.361, 0.0], [-0.059, -0.085, 40.043]], "species": ["Rh", "Rh", "Rh", "Si", "Rh", "Si", "Si", "Si", "Rh", "Rh", "Rh", "H", "H", "H", "H", "H", "H", "H", "C", "C", "C", "C", "C", "C", "C", "C", "C", "C", "C", "C", "C", "C", "C", "C", "C", "C", "C", "C", "C", "C", "C", "C", "C", "C", "C", "C", "C", "C", "C", "C", "C", "C", "C", "C", "C", "C", "C", "C", "C", "C", "C", "C", "C", "C", "C", "C", "C", "C", "C", "C", "C", "C", "C", "C", "C", "C", "C", "C", "C", "C", "C", "C", "C", "C", "C", "C", "C", "C", "C", "C", "C", "C", "C", "C", "C", "C", "C", "C", "C", "C", "C", "C", "C", "C", "C", "C", "C", "C", "C", "C", "C", "C", "C", "C", "C", "C", "C", "C", "C", "C", "C", "C", "C", "C", "C", "C", "C", "C", "C", "C", "C", "C", "C", "C", "C", "C", "C", "C", "C", "C", "C", "C", "C", "C", "C", "C", "C", "C", "C", "C", "C", "C", "C", "C", "C", "C", "C", "C", "C", "C", "C", "C", "C", "C", "C", "C", "C", "C", "C", "C", "C", "C", "H", "H", "H", "H", "H", "H", "H", "Rh", "Si", "Si", "Si", "Rh", "Rh", "Rh", "Si", "Rh", "Si", "Si", "Si", "Rh", "Rh", "Rh", "Si", "Rh", "Si", "Si", "Si", "Rh", "Rh", "Rh", "Si", "Rh", "Si", "Si", "Si"], "cartesian_positions_angstrom": [[-1.493, 3.592, -16.588], [-4.77, -3.043, -16.591], [-3.678, -0.393, -16.59], [-1.232, -0.679, -15.704], [-3.738, 2.226, -15.421], [-1.475, 2.064, -14.609], [-3.477, -2.277, -14.585], [-5.017, 0.334, -14.595], [-2.212, 4.251, -14.002], [-2.768, -0.128, -13.999], [-5.003, -4.003, -14.018], [-2.518, -0.016, -11.639], [-2.512, 4.363, -11.638], [-6.292, 2.184, -11.639], [-3.788, -2.177, -11.623], [-3.771, 2.194, -11.624], [-1.262, 2.182, -11.621], [-5.021, 0.014, -11.624], [-3.775, -2.174, -10.521], [-3.776, 2.185, -10.522], [-1.26, 2.183, -10.519], [-2.518, 0.003, -10.515], [-2.513, 4.365, -10.514], [-5.033, 0.004, -10.522], [-1.256, 6.548, -10.516], [-1.256, 5.093, -10.039], [-2.515, -1.45, -10.038], [-5.035, 2.914, -10.036], [-3.776, 0.73, -10.037], [-1.257, 0.73, -10.039], [-2.516, 2.912, -10.038], [-5.036, -1.45, -10.031], [-1.258, 5.093, -8.482], [-3.779, 0.73, -8.484], [-5.035, -1.453, -8.482], [-1.26, 0.731, -8.484], [-2.517, 2.91, -8.483], [-2.514, -1.445, -8.48], [-5.038, 2.909, -8.483], [-1.257, 3.638, -7.971], [-5.036, 1.458, -7.968], [-1.255, -0.721, -7.971], [-2.52, 1.454, -7.97], [-3.778, -0.723, -7.971], [-3.778, 3.637, -7.973], [-5.037, -2.906, -7.971], [-5.035, 1.454, -6.425], [-1.257, -0.723, -6.427], [-1.255, 3.637, -6.425], [-2.516, 1.457, -6.425], [-3.777, -0.723, -6.427], [-5.035, -2.904, -6.429], [-3.778, 3.638, -6.425], [-2.517, 0.001, -5.914], [-3.779, -2.176, -5.912], [-1.258, 6.545, -5.915], [-1.257, 2.182, -5.914], [-3.777, 2.181, -5.914], [-5.033, 0.003, -5.911], [-2.516, 4.364, -5.914], [-3.774, -2.179, -4.368], [-1.255, 2.18, -4.369], [-2.514, 0.0, -4.37], [-3.776, 2.181, -4.369], [-5.033, 0.002, -4.37], [-5.031, -4.359, -4.372], [-2.514, 4.366, -4.369], [-5.032, -1.451, -3.858], [-1.254, 5.091, -3.856], [-3.773, 0.727, -3.857], [-5.033, 2.909, -3.857], [-1.255, 0.725, -3.856], [-2.515, 2.909, -3.858], [-2.516, -1.453, -3.856], [-5.036, -1.454, -2.313], [-1.259, 5.088, -2.313], [-3.777, 0.727, -2.313], [-5.036, 2.907, -2.313], [-1.259, 0.727, -2.313], [-2.518, 2.907, -2.313], [-2.518, -1.454, -2.313], [-3.777, -0.727, -1.799], [-5.036, 1.454, -1.799], [-2.518, 1.454, -1.799], [-3.777, 3.634, -1.799], [-5.036, -2.907, -1.799], [-1.259, 3.634, -1.799], [-1.259, -0.727, -1.799], [-3.777, -0.727, -0.257], [-5.036, 1.454, -0.257], [-2.518, 1.454, -0.257], [-3.777, 3.634, -0.257], [-5.036, -2.907, -0.257], [-1.259, 3.634, -0.257], [-1.259, -0.727, -0.257], [-2.518, 0.0, 0.257], [-3.777, 2.18, 0.257], [-1.259, 2.18, 0.257], [-2.518, 4.361, 0.257], [-3.777, -2.18, 0.257], [-5.036, 0.0, 0.257], [-1.259, 6.541, 0.257], [-2.518, 0.0, 1.799], [-3.777, 2.18, 1.799], [-1.259, 2.18, 1.799], [-2.518, 4.361, 1.799], [-3.777, -2.18, 1.799], [-5.036, 0.0, 1.799], [-1.259, 6.541, 1.799], [-1.259, 0.727, 2.313], [-2.518, 2.907, 2.313], [-5.036, -1.454, 2.313], [-1.259, 5.088, 2.313], [-2.518, -1.454, 2.313], [-3.777, 0.727, 2.313], [-5.036, 2.907, 2.313], [-1.261, 0.723, 3.855], [-2.52, 2.905, 3.855], [-5.039, -1.457, 3.856], [-1.262, 5.086, 3.855], [-2.52, -1.453, 3.855], [-3.78, 0.725, 3.854], [-5.037, 2.906, 3.856], [-1.261, 3.632, 4.367], [-5.038, -2.911, 4.368], [-2.52, 1.45, 4.367], [-3.778, 3.633, 4.369], [-3.78, -0.729, 4.37], [-5.039, 1.451, 4.368], [-1.26, -0.73, 4.371], [-3.779, -0.728, 5.911], [-1.26, 3.634, 5.91], [-5.036, -2.909, 5.911], [-2.519, 1.45, 5.91], [-5.037, 1.452, 5.91], [-3.776, 3.634, 5.912], [-1.261, -0.729, 5.913], [-5.036, -0.0, 6.421], [-3.777, -2.181, 6.42], [-5.036, -4.364, 6.422], [-2.518, 4.359, 6.423], [-1.261, 2.178, 6.419], [-3.778, 2.178, 6.42], [-2.52, -0.003, 6.422], [-5.034, -0.002, 7.963], [-3.781, -2.186, 7.963], [-5.039, -4.363, 7.966], [-3.778, 2.176, 7.963], [-2.519, 4.359, 7.964], [-1.259, 2.179, 7.962], [-2.521, -0.005, 7.964], [-3.778, 0.724, 8.478], [-5.036, -1.455, 8.477], [-5.037, 2.902, 8.475], [-1.263, 0.724, 8.475], [-1.259, 5.084, 8.473], [-2.52, 2.904, 8.476], [-2.521, -1.46, 8.474], [-3.777, 0.723, 10.026], [-5.038, -1.459, 10.026], [-5.038, 2.904, 10.023], [-2.52, 2.905, 10.024], [-1.263, 0.725, 10.028], [-1.257, 5.082, 10.026], [-2.521, -1.458, 10.025], [-5.035, 1.452, 10.51], [-3.78, 3.629, 10.509], [-5.038, -2.912, 10.514], [-2.52, 1.453, 10.512], [-1.26, 3.629, 10.515], [-3.78, -0.731, 10.51], [-1.26, -0.732, 10.5], [-5.029, 1.456, 11.612], [-3.777, 3.629, 11.611], [-5.042, -2.927, 11.616], [-2.522, 1.458, 11.614], [-1.251, 3.629, 11.616], [-3.789, -0.731, 11.612], [-1.252, -0.733, 11.626], [-1.276, -0.757, 13.899], [-5.369, 1.11, 14.623], [-3.91, 4.036, 14.626], [-2.12, 1.294, 14.638], [-3.668, -0.397, 15.385], [-1.649, 3.523, 15.398], [-4.805, -3.24, 15.413], [-1.266, -0.773, 16.26], [-3.809, 2.15, 16.637], [-1.435, 1.991, 17.228], [-3.586, -2.259, 17.24], [-5.119, 0.173, 17.224], [-2.366, 4.126, 18.103], [-2.786, -0.085, 18.08], [-4.974, -4.148, 18.079], [-3.8, 2.145, 18.991], [-5.055, -1.487, 19.204], [-2.708, -1.661, 19.955], [-1.036, 4.987, 19.951], [-1.332, 0.926, 19.958], [-3.634, 0.474, 20.776], [-5.315, 2.839, 20.779], [-2.435, 3.106, 20.784], [-5.055, -1.484, 21.671], [-1.27, -0.761, 21.913], [-5.23, 1.256, 22.666], [-2.308, 1.344, 22.663], [-3.844, 3.837, 22.664]]}}, {"contact_face": "(111)", "contact_strains_percent": [0.6, 0.6], "area_angstrom2": 38.4, "formula": "C154H14Rh20Si19", "electron_barrier_eV": 4.7, "hole_barrier_eV": 0.59, "interface_energy_J_per_m2": 0.69, "rough_electron_barriers_at_the_semiconductors_upper_and_lower_faces_from_the_field_in_its_middle_eV": [4.84, 4.56], "k_mesh": [6, 6, 1], "largest_force_eV_per_angstrom": 0.242, "relaxation_settled": true, "thickest_mixed_layer_angstrom": 0.0, "contact_atoms": 39, "contact_atoms_over_3.6_angstrom_from_the_semiconductors": 35, "structure_from_the_learned_potential": {"lattice_angstrom": [[-1.259, 6.541, 0.0], [-5.035, -4.361, 0.0], [-2.541, -1.569, 40.146]], "species": ["Rh", "Rh", "Rh", "Si", "Rh", "Si", "Si", "Si", "Rh", "Rh", "Rh", "H", "H", "H", "H", "H", "H", "H", "C", "C", "C", "C", "C", "C", "C", "C", "C", "C", "C", "C", "C", "C", "C", "C", "C", "C", "C", "C", "C", "C", "C", "C", "C", "C", "C", "C", "C", "C", "C", "C", "C", "C", "C", "C", "C", "C", "C", "C", "C", "C", "C", "C", "C", "C", "C", "C", "C", "C", "C", "C", "C", "C", "C", "C", "C", "C", "C", "C", "C", "C", "C", "C", "C", "C", "C", "C", "C", "C", "C", "C", "C", "C", "C", "C", "C", "C", "C", "C", "C", "C", "C", "C", "C", "C", "C", "C", "C", "C", "C", "C", "C", "C", "C", "C", "C", "C", "C", "C", "C", "C", "C", "C", "C", "C", "C", "C", "C", "C", "C", "C", "C", "C", "C", "C", "C", "C", "C", "C", "C", "C", "C", "C", "C", "C", "C", "C", "C", "C", "C", "C", "C", "C", "C", "C", "C", "C", "C", "C", "C", "C", "C", "C", "C", "C", "C", "C", "C", "C", "C", "C", "C", "C", "H", "H", "H", "H", "H", "H", "H", "Rh", "Si", "Si", "Si", "Rh", "Rh", "Rh", "Si", "Rh", "Si", "Si", "Si", "Rh", "Rh", "Rh", "Si", "Rh", "Si", "Si", "Si", "Rh", "Rh", "Rh", "Si", "Rh", "Si", "Si", "Si"], "cartesian_positions_angstrom": [[-2.5, 2.636, -16.701], [-1.482, 5.325, -16.7], [-4.7, -1.259, -16.7], [-4.993, 2.962, -15.773], [-2.472, 0.053, -15.439], [-2.729, 4.561, -14.668], [-1.218, 1.938, -14.666], [-4.732, 0.196, -14.666], [-3.463, 2.409, -14.089], [-1.196, 6.27, -14.087], [-4.025, -1.982, -14.087], [-3.782, -2.187, -11.625], [-3.772, 2.188, -11.616], [-5.036, -4.37, -11.622], [-2.517, 0.001, -11.607], [-1.254, 2.185, -11.604], [-5.032, 0.004, -11.599], [-2.522, 4.359, -11.607], [-2.52, 0.001, -10.506], [-3.779, -2.178, -10.51], [-3.774, 2.184, -10.502], [-1.26, 2.181, -10.504], [-0.004, -0.003, -10.506], [-5.034, -0.0, -10.499], [-2.52, 4.36, -10.507], [-5.039, 2.908, -10.033], [-1.26, 0.726, -10.02], [-2.519, -1.453, -10.025], [-3.776, 0.73, -10.022], [-5.036, -1.455, -10.019], [-2.517, 2.909, -10.02], [-1.26, 5.085, -10.024], [-5.033, 2.905, -8.485], [-2.52, 2.908, -8.476], [-3.776, 0.73, -8.477], [-1.255, 0.725, -8.476], [-5.033, -1.454, -8.476], [-2.516, -1.454, -8.48], [-1.256, 5.088, -8.48], [-5.035, 1.455, -7.964], [-2.516, 1.453, -7.966], [-1.258, 3.634, -7.967], [-3.78, 3.634, -7.964], [-5.03, -2.909, -7.966], [-3.774, -0.725, -7.965], [-1.257, -0.73, -7.961], [-2.516, 1.457, -6.426], [-1.257, 3.634, -6.426], [-3.776, -0.727, -6.423], [-5.036, 1.453, -6.421], [-3.773, 3.637, -6.422], [-5.038, -2.907, -6.424], [-1.258, -0.723, -6.42], [-1.26, 2.183, -5.904], [-2.518, 0.004, -5.909], [-3.777, -2.181, -5.91], [0.0, 0.002, -5.906], [-5.036, -0.001, -5.905], [-2.514, 4.364, -5.909], [-3.775, 2.182, -5.909], [-1.257, 2.181, -4.364], [-2.517, 0.001, -4.369], [-3.773, -2.18, -4.37], [0.001, -0.002, -4.366], [-5.03, 0.002, -4.364], [-2.519, 4.363, -4.368], [-3.776, 2.181, -4.367], [-5.032, -1.454, -3.853], [-1.258, 5.085, -3.852], [-3.772, 0.729, -3.85], [-5.035, 2.909, -3.851], [-1.258, 0.726, -3.853], [-2.517, 2.909, -3.853], [-2.517, -1.451, -3.852], [-5.036, -1.454, -2.313], [-1.259, 5.088, -2.313], [-3.777, 0.727, -2.313], [-5.036, 2.907, -2.313], [-1.259, 0.727, -2.313], [-2.518, 2.907, -2.313], [-2.518, -1.454, -2.313], [-3.777, -0.727, -1.799], [-5.036, 1.454, -1.799], [-2.518, 1.454, -1.799], [-3.777, 3.634, -1.799], [-5.036, -2.907, -1.799], [-1.259, 3.634, -1.799], [-1.259, -0.727, -1.799], [-3.777, -0.727, -0.257], [-5.036, 1.454, -0.257], [-2.518, 1.454, -0.257], [-3.777, 3.634, -0.257], [-5.036, -2.907, -0.257], [-1.259, 3.634, -0.257], [-1.259, -0.727, -0.257], [-2.518, 0.0, 0.257], [-3.777, 2.18, 0.257], [-1.259, 2.18, 0.257], [-2.518, 4.361, 0.257], [-3.777, -2.18, 0.257], [-5.036, 0.0, 0.257], [-1.259, 6.541, 0.257], [-2.518, 0.0, 1.799], [-3.777, 2.18, 1.799], [-1.259, 2.18, 1.799], [-2.518, 4.361, 1.799], [-3.777, -2.18, 1.799], [-5.036, 0.0, 1.799], [-1.259, 6.541, 1.799], [-1.259, 0.727, 2.313], [-2.518, 2.907, 2.313], [-5.036, -1.454, 2.313], [-1.259, 5.088, 2.313], [-2.518, -1.454, 2.313], [-3.777, 0.727, 2.313], [-5.036, 2.907, 2.313], [-1.259, 0.729, 3.853], [-2.519, 2.906, 3.852], [-5.036, -1.454, 3.852], [-1.259, 5.088, 3.853], [-2.518, -1.451, 3.852], [-3.778, 0.729, 3.852], [-5.036, 2.909, 3.851], [-5.036, -2.907, 4.367], [-1.26, 3.634, 4.362], [-5.037, 1.455, 4.364], [-3.778, 3.636, 4.362], [-3.778, -0.726, 4.364], [-1.258, -0.725, 4.363], [-2.518, 1.454, 4.364], [-1.259, 3.628, 5.902], [-5.032, -2.91, 5.908], [-1.258, -0.73, 5.904], [-5.035, 1.453, 5.904], [-3.777, 3.631, 5.902], [-3.776, -0.729, 5.904], [-2.518, 1.449, 5.904], [-3.774, -2.181, 6.422], [-1.258, 2.175, 6.419], [-2.517, -0.004, 6.42], [-5.037, -0.003, 6.414], [-2.517, 4.356, 6.416], [-3.776, 2.178, 6.419], [-1.259, 6.538, 6.42], [-2.514, 4.361, 7.958], [-5.037, -0.003, 7.956], [-3.775, -2.181, 7.962], [-2.519, -0.001, 7.961], [-1.259, 2.181, 7.961], [-3.775, 2.178, 7.959], [0.004, 0.0, 7.961], [-2.514, -1.455, 8.472], [-5.031, 2.907, 8.475], [-5.034, -1.455, 8.471], [-3.78, 0.724, 8.473], [-1.258, 0.724, 8.469], [-1.257, 5.089, 8.473], [-2.518, 2.907, 8.474], [-5.039, -1.457, 10.013], [-5.037, 2.904, 10.018], [-3.78, 0.724, 10.016], [-2.523, -1.459, 10.018], [-1.263, 0.727, 10.016], [-1.26, 5.084, 10.019], [-2.521, 2.904, 10.016], [-3.782, -0.729, 10.497], [-1.264, -0.729, 10.49], [-5.038, -2.91, 10.495], [-1.262, 3.63, 10.498], [-5.037, 1.451, 10.504], [-3.779, 3.63, 10.505], [-2.523, 1.451, 10.504], [-3.783, -0.729, 11.596], [-5.036, -2.908, 11.594], [-1.262, 3.631, 11.597], [-5.039, 1.453, 11.605], [-3.781, 3.632, 11.606], [-2.521, 1.451, 11.605], [-1.261, -0.728, 11.617], [-1.241, -0.771, 13.89], [-1.642, 3.712, 14.614], [-4.922, -3.364, 14.615], [-3.45, -0.486, 14.617], [-4.03, 3.836, 15.349], [-5.095, 1.051, 15.353], [-2.148, 1.523, 15.353], [-1.24, -0.771, 16.242], [-5.014, -1.5, 16.619], [-3.711, 0.456, 17.224], [-5.233, 2.934, 17.222], [-2.325, 3.011, 17.225], [-0.959, 5.155, 18.055], [-2.538, -1.801, 18.055], [-1.477, 0.864, 18.056], [-5.016, -1.506, 18.986], [-3.754, 2.131, 19.272], [-2.444, 4.072, 19.965], [-2.731, 0.022, 19.965], [-4.833, -4.249, 19.968], [-3.471, -2.132, 20.754], [-1.294, 1.829, 20.756], [-5.246, 0.144, 20.753], [-3.757, 2.121, 21.698], [-1.236, -0.782, 21.967], [-4.979, -3.188, 22.701], [-1.453, 3.658, 22.7], [-3.575, -0.644, 22.704]]}, "structure_relaxed_in_r2scan": {"lattice_angstrom": [[-1.259, 6.541, 0.0], [-5.035, -4.361, 0.0], [-2.544, -1.546, 40.032]], "species": ["Rh", "Rh", "Rh", "Si", "Rh", "Si", "Si", "Si", "Rh", "Rh", "Rh", "H", "H", "H", "H", "H", "H", "H", "C", "C", "C", "C", "C", "C", "C", "C", "C", "C", "C", "C", "C", "C", "C", "C", "C", "C", "C", "C", "C", "C", "C", "C", "C", "C", "C", "C", "C", "C", "C", "C", "C", "C", "C", "C", "C", "C", "C", "C", "C", "C", "C", "C", "C", "C", "C", "C", "C", "C", "C", "C", "C", "C", "C", "C", "C", "C", "C", "C", "C", "C", "C", "C", "C", "C", "C", "C", "C", "C", "C", "C", "C", "C", "C", "C", "C", "C", "C", "C", "C", "C", "C", "C", "C", "C", "C", "C", "C", "C", "C", "C", "C", "C", "C", "C", "C", "C", "C", "C", "C", "C", "C", "C", "C", "C", "C", "C", "C", "C", "C", "C", "C", "C", "C", "C", "C", "C", "C", "C", "C", "C", "C", "C", "C", "C", "C", "C", "C", "C", "C", "C", "C", "C", "C", "C", "C", "C", "C", "C", "C", "C", "C", "C", "C", "C", "C", "C", "C", "C", "C", "C", "C", "C", "H", "H", "H", "H", "H", "H", "H", "Rh", "Si", "Si", "Si", "Rh", "Rh", "Rh", "Si", "Rh", "Si", "Si", "Si", "Rh", "Rh", "Rh", "Si", "Rh", "Si", "Si", "Si", "Rh", "Rh", "Rh", "Si", "Rh", "Si", "Si", "Si"], "cartesian_positions_angstrom": [[-2.509, 2.648, -16.61], [-1.463, 5.311, -16.611], [-4.708, -1.293, -16.607], [-4.974, 2.952, -15.71], [-2.472, 0.044, -15.406], [-2.726, 4.548, -14.595], [-1.195, 1.942, -14.604], [-4.74, 0.2, -14.615], [-3.438, 2.411, -14.015], [-1.199, 6.266, -14.034], [-4.011, -1.985, -14.014], [-3.78, -2.178, -11.639], [-3.778, 2.193, -11.636], [-5.039, -4.362, -11.638], [-2.524, -0.002, -11.627], [-1.269, 2.189, -11.62], [-5.054, -0.018, -11.62], [-2.514, 4.362, -11.621], [-2.521, 0.002, -10.524], [-3.783, -2.18, -10.518], [-3.774, 2.188, -10.516], [-1.259, 2.181, -10.518], [-0.001, -0.004, -10.517], [-5.038, 0.001, -10.518], [-2.522, 4.364, -10.519], [-5.038, 2.908, -10.046], [-1.261, 0.726, -10.039], [-2.525, -1.452, -10.04], [-3.778, 0.732, -10.04], [-5.038, -1.452, -10.035], [-2.514, 2.912, -10.034], [-1.262, 5.085, -10.033], [-5.035, 2.91, -8.489], [-2.52, 2.907, -8.483], [-3.777, 0.731, -8.488], [-1.258, 0.726, -8.486], [-5.034, -1.453, -8.483], [-2.521, -1.451, -8.487], [-1.262, 5.091, -8.482], [-5.038, 1.456, -7.973], [-2.517, 1.454, -7.973], [-1.26, 3.634, -7.978], [-3.777, 3.637, -7.974], [-5.035, -2.907, -7.972], [-3.778, -0.724, -7.974], [-1.262, -0.726, -7.971], [-2.52, 1.455, -6.427], [-1.262, 3.635, -6.432], [-3.779, -0.726, -6.429], [-5.04, 1.455, -6.426], [-3.777, 3.633, -6.427], [-5.035, -2.904, -6.426], [-1.257, -0.724, -6.426], [-1.26, 2.182, -5.916], [-2.52, 0.0, -5.915], [-3.776, -2.18, -5.913], [0.0, 0.004, -5.908], [-5.038, 0.0, -5.914], [-2.519, 4.363, -5.914], [-3.781, 2.179, -5.912], [-1.258, 2.182, -4.371], [-2.516, 0.001, -4.371], [-3.776, -2.179, -4.368], [0.001, -0.001, -4.364], [-5.036, 0.0, -4.369], [-2.52, 4.358, -4.37], [-3.777, 2.179, -4.369], [-5.035, -1.453, -3.854], [-1.261, 5.086, -3.856], [-3.776, 0.726, -3.856], [-5.034, 2.907, -3.857], [-1.257, 0.728, -3.855], [-2.519, 2.904, -3.854], [-2.517, -1.452, -3.855], [-5.036, -1.454, -2.313], [-1.259, 5.088, -2.313], [-3.777, 0.727, -2.313], [-5.036, 2.907, -2.313], [-1.259, 0.727, -2.313], [-2.518, 2.907, -2.313], [-2.518, -1.454, -2.313], [-3.777, -0.727, -1.799], [-5.036, 1.454, -1.799], [-2.518, 1.454, -1.799], [-3.777, 3.634, -1.799], [-5.036, -2.907, -1.799], [-1.259, 3.634, -1.799], [-1.259, -0.727, -1.799], [-3.777, -0.727, -0.257], [-5.036, 1.454, -0.257], [-2.518, 1.454, -0.257], [-3.777, 3.634, -0.257], [-5.036, -2.907, -0.257], [-1.259, 3.634, -0.257], [-1.259, -0.727, -0.257], [-2.518, 0.0, 0.257], [-3.777, 2.18, 0.257], [-1.259, 2.18, 0.257], [-2.518, 4.361, 0.257], [-3.777, -2.18, 0.257], [-5.036, 0.0, 0.257], [-1.259, 6.541, 0.257], [-2.518, 0.0, 1.799], [-3.777, 2.18, 1.799], [-1.259, 2.18, 1.799], [-2.518, 4.361, 1.799], [-3.777, -2.18, 1.799], [-5.036, 0.0, 1.799], [-1.259, 6.541, 1.799], [-1.259, 0.727, 2.313], [-2.518, 2.907, 2.313], [-5.036, -1.454, 2.313], [-1.259, 5.088, 2.313], [-2.518, -1.454, 2.313], [-3.777, 0.727, 2.313], [-5.036, 2.907, 2.313], [-1.254, 0.727, 3.854], [-2.518, 2.905, 3.854], [-5.036, -1.454, 3.854], [-1.256, 5.085, 3.854], [-2.517, -1.451, 3.855], [-3.778, 0.728, 3.854], [-5.035, 2.908, 3.855], [-5.033, -2.906, 4.37], [-1.259, 3.631, 4.368], [-5.035, 1.455, 4.367], [-3.774, 3.636, 4.365], [-3.777, -0.725, 4.367], [-1.255, -0.727, 4.368], [-2.516, 1.451, 4.367], [-1.258, 3.629, 5.911], [-5.034, -2.91, 5.912], [-1.261, -0.733, 5.91], [-5.035, 1.455, 5.91], [-3.779, 3.633, 5.907], [-3.778, -0.727, 5.909], [-2.52, 1.449, 5.91], [-3.775, -2.18, 6.426], [-1.26, 2.174, 6.425], [-2.516, -0.004, 6.424], [-5.037, 0.001, 6.423], [-2.518, 4.356, 6.423], [-3.774, 2.181, 6.425], [-1.263, 6.537, 6.422], [-2.515, 4.358, 7.967], [-5.036, 0.0, 7.966], [-3.777, -2.182, 7.97], [-2.522, -0.001, 7.969], [-1.256, 2.18, 7.969], [-3.776, 2.18, 7.97], [0.001, 0.002, 7.967], [-2.514, -1.455, 8.479], [-5.034, 2.906, 8.484], [-5.034, -1.452, 8.482], [-3.778, 0.727, 8.484], [-1.26, 0.724, 8.478], [-1.259, 5.09, 8.48], [-2.515, 2.906, 8.479], [-5.035, -1.456, 10.028], [-5.035, 2.905, 10.031], [-3.776, 0.722, 10.031], [-2.517, -1.46, 10.032], [-1.261, 0.726, 10.031], [-1.258, 5.088, 10.032], [-2.517, 2.905, 10.028], [-3.775, -0.732, 10.514], [-1.26, -0.729, 10.504], [-5.036, -2.91, 10.514], [-1.258, 3.634, 10.509], [-5.033, 1.451, 10.517], [-3.775, 3.629, 10.519], [-2.518, 1.452, 10.517], [-3.767, -0.736, 11.616], [-5.041, -2.914, 11.616], [-1.257, 3.642, 11.612], [-5.035, 1.447, 11.618], [-3.775, 3.628, 11.622], [-2.518, 1.454, 11.618], [-1.261, -0.73, 11.631], [-1.235, -0.776, 13.866], [-1.649, 3.715, 14.603], [-4.898, -3.388, 14.594], [-3.437, -0.465, 14.588], [-4.005, 3.886, 15.374], [-5.137, 1.04, 15.349], [-2.121, 1.486, 15.362], [-1.247, -0.762, 16.227], [-4.998, -1.506, 16.617], [-3.693, 0.471, 17.193], [-5.217, 2.909, 17.208], [-2.333, 3.012, 17.195], [-0.975, 5.111, 18.042], [-2.56, -1.766, 18.042], [-1.427, 0.878, 18.066], [-5.008, -1.502, 18.962], [-3.752, 2.132, 19.204], [-2.442, 4.078, 19.929], [-2.735, 0.021, 19.922], [-4.84, -4.238, 19.923], [-3.481, -2.167, 20.742], [-1.318, 1.875, 20.749], [-5.203, 0.166, 20.739], [-3.754, 2.127, 21.648], [-1.244, -0.777, 21.919], [-4.971, -3.189, 22.639], [-1.461, 3.662, 22.636], [-3.579, -0.62, 22.641]]}}, {"contact_face": "(111)", "contact_strains_percent": [0.6, 0.6], "area_angstrom2": 38.4, "formula": "C140H14Rh20Si19", "electron_barrier_eV": 4.72, "hole_barrier_eV": 0.57, "interface_energy_J_per_m2": 0.66, "rough_electron_barriers_at_the_semiconductors_upper_and_lower_faces_from_the_field_in_its_middle_eV": [4.97, 4.48], "k_mesh": [6, 6, 1], "largest_force_eV_per_angstrom": 0.313, "relaxation_settled": true, "thickest_mixed_layer_angstrom": 0.0, "contact_atoms": 39, "contact_atoms_over_3.6_angstrom_from_the_semiconductors": 35, "structure_from_the_learned_potential": {"lattice_angstrom": [[-1.259, -6.541, 0.0], [5.035, -4.361, 0.0], [1.228, 2.129, 38.008]], "species": ["Rh", "Rh", "Rh", "Si", "Rh", "Si", "Si", "Si", "Rh", "Rh", "Rh", "H", "H", "H", "H", "H", "H", "H", "C", "C", "C", "C", "C", "C", "C", "C", "C", "C", "C", "C", "C", "C", "C", "C", "C", "C", "C", "C", "C", "C", "C", "C", "C", "C", "C", "C", "C", "C", "C", "C", "C", "C", "C", "C", "C", "C", "C", "C", "C", "C", "C", "C", "C", "C", "C", "C", "C", "C", "C", "C", "C", "C", "C", "C", "C", "C", "C", "C", "C", "C", "C", "C", "C", "C", "C", "C", "C", "C", "C", "C", "C", "C", "C", "C", "C", "C", "C", "C", "C", "C", "C", "C", "C", "C", "C", "C", "C", "C", "C", "C", "C", "C", "C", "C", "C", "C", "C", "C", "C", "C", "C", "C", "C", "C", "C", "C", "C", "C", "C", "C", "C", "C", "C", "C", "C", "C", "C", "C", "C", "C", "C", "C", "C", "C", "C", "C", "C", "C", "C", "C", "C", "C", "C", "C", "C", "C", "C", "C", "H", "H", "H", "H", "H", "H", "H", "Rh", "Si", "Si", "Si", "Rh", "Rh", "Rh", "Si", "Rh", "Si", "Si", "Si", "Rh", "Rh", "Rh", "Si", "Rh", "Si", "Si", "Si", "Rh", "Rh", "Rh", "Si", "Rh", "Si", "Si", "Si"], "cartesian_positions_angstrom": [[3.758, -5.459, -16.63], [2.89, -2.717, -16.629], [0.948, -4.842, -16.629], [3.79, -7.971, -15.707], [0.015, -7.245, -15.349], [1.46, -2.965, -14.59], [1.877, -5.957, -14.589], [4.256, -4.101, -14.593], [-0.02, -4.675, -14.016], [2.26, -8.502, -14.016], [4.097, -6.381, -14.016], [3.778, -6.545, -11.625], [0.004, -4.356, -11.62], [2.518, -8.727, -11.627], [2.517, -4.363, -11.612], [1.264, -2.175, -11.597], [1.261, -6.543, -11.605], [5.039, -4.365, -11.603], [2.516, -4.36, -10.51], [1.259, -2.183, -10.497], [1.255, -6.544, -10.505], [3.777, -6.538, -10.508], [3.777, -10.903, -10.502], [0.003, -4.361, -10.502], [2.516, -8.721, -10.51], [3.777, -7.994, -10.028], [3.775, -3.635, -10.024], [0.001, -1.453, -10.025], [1.261, -3.636, -10.018], [2.515, -5.814, -10.024], [1.26, -7.997, -10.02], [-0.001, -5.814, -10.022], [3.779, -3.632, -8.476], [3.783, -7.995, -8.475], [1.255, -3.632, -8.47], [2.521, -5.81, -8.476], [0.003, -1.448, -8.478], [0.0, -5.806, -8.476], [1.265, -7.988, -8.472], [1.262, -5.086, -7.958], [-0.002, -2.9, -7.953], [3.776, -9.446, -7.957], [2.527, -7.264, -7.962], [2.519, -2.903, -7.964], [3.779, -5.086, -7.961], [0.003, -7.262, -7.963], [1.261, -5.089, -6.418], [0.007, -2.907, -6.412], [3.779, -9.449, -6.418], [2.524, -7.27, -6.418], [3.782, -5.088, -6.42], [0.006, -7.27, -6.421], [2.52, -2.908, -6.422], [1.264, -6.542, -5.907], [1.265, -2.181, -5.903], [2.521, -4.362, -5.906], [3.783, -10.902, -5.906], [3.783, -6.541, -5.907], [2.52, -8.725, -5.906], [0.003, -4.363, -5.904], [3.78, -6.542, -4.368], [-1.257, -6.54, -4.368], [1.261, -6.544, -4.368], [1.262, -2.176, -4.365], [2.52, -8.722, -4.367], [2.516, -4.361, -4.365], [0.002, -4.361, -4.365], [3.776, -3.636, -3.854], [1.263, -7.995, -3.852], [0.003, -5.816, -3.854], [3.779, -7.996, -3.852], [2.52, -5.816, -3.854], [1.258, -3.63, -3.855], [0.003, -1.451, -3.851], [3.777, -3.634, -2.313], [1.259, -7.995, -2.313], [0.0, -5.814, -2.313], [3.777, -7.995, -2.313], [2.518, -5.814, -2.313], [1.259, -3.634, -2.313], [0.0, -1.454, -2.313], [3.777, -9.448, -1.799], [2.518, -7.268, -1.799], [1.259, -5.088, -1.799], [0.0, -2.907, -1.799], [3.777, -5.088, -1.799], [2.518, -2.907, -1.799], [0.0, -7.268, -1.799], [3.777, -9.448, -0.257], [2.518, -7.268, -0.257], [1.259, -5.088, -0.257], [0.0, -2.907, -0.257], [3.777, -5.088, -0.257], [2.518, -2.907, -0.257], [0.0, -7.268, -0.257], [0.0, -4.361, 0.257], [3.777, -6.541, 0.257], [2.518, -4.361, 0.257], [1.259, -2.18, 0.257], [0.0, 0.0, 0.257], [2.518, -8.722, 0.257], [1.259, -6.541, 0.257], [0.0, -4.361, 1.799], [3.777, -6.541, 1.799], [2.518, -4.361, 1.799], [1.259, -2.18, 1.799], [0.0, 0.0, 1.799], [2.518, -8.722, 1.799], [1.259, -6.541, 1.799], [1.259, -3.634, 2.313], [0.0, -1.454, 2.313], [3.777, -3.634, 2.313], [1.259, -7.995, 2.313], [0.0, -5.814, 2.313], [3.777, -7.995, 2.313], [2.518, -5.814, 2.313], [1.26, -3.628, 3.856], [0.002, -1.447, 3.851], [3.776, -3.632, 3.854], [1.255, -7.994, 3.852], [0.002, -5.814, 3.853], [3.774, -7.988, 3.851], [2.516, -5.814, 3.853], [2.519, -2.902, 4.366], [0.001, -7.266, 4.368], [2.511, -7.268, 4.366], [3.776, -5.088, 4.366], [3.779, -9.445, 4.365], [1.258, -5.084, 4.365], [-0.002, -2.901, 4.366], [0.003, -7.254, 5.908], [3.78, -5.082, 5.908], [2.521, -2.899, 5.907], [1.26, -5.08, 5.905], [0.003, -2.899, 5.908], [3.78, -9.441, 5.906], [2.521, -7.261, 5.906], [0.002, -4.354, 6.42], [1.262, -2.168, 6.418], [3.779, -6.535, 6.422], [2.523, -8.715, 6.421], [1.264, -6.532, 6.421], [-1.258, -6.532, 6.423], [2.52, -4.356, 6.421], [0.006, -4.356, 7.967], [2.521, -8.712, 7.965], [1.261, -6.536, 7.965], [3.781, -6.534, 7.969], [1.264, -2.172, 7.966], [2.519, -4.349, 7.966], [3.784, -10.894, 7.971], [0.006, -1.447, 8.446], [1.259, -3.624, 8.453], [3.782, -7.99, 8.449], [1.262, -7.989, 8.451], [0.006, -5.806, 8.455], [2.518, -5.806, 8.449], [3.782, -3.625, 8.446], [3.785, -7.997, 9.548], [1.259, -7.995, 9.55], [1.25, -3.625, 9.554], [0.012, -5.801, 9.555], [2.516, -5.803, 9.549], [3.79, -3.628, 9.546], [-0.0, -1.442, 9.573], [-0.001, -1.475, 11.833], [0.654, -6.87, 12.545], [3.087, -4.746, 12.55], [0.033, -3.704, 12.551], [2.891, -7.058, 13.281], [2.133, -2.712, 13.285], [3.784, -9.906, 13.285], [-0.005, -1.469, 14.179], [1.257, -5.108, 14.555], [3.192, -3.775, 15.159], [1.442, -7.452, 15.154], [4.168, -8.456, 15.157], [1.195, -2.612, 15.988], [3.442, -6.304, 15.991], [-0.877, -6.404, 15.991], [1.248, -5.112, 16.921], [2.511, -8.745, 17.202], [-0.587, -3.068, 17.9], [3.938, -4.542, 17.9], [0.401, -7.723, 17.901], [2.448, -6.268, 18.689], [-0.354, -5.573, 18.69], [1.649, -3.492, 18.688], [2.502, -8.75, 19.63], [-0.012, -1.48, 19.897], [0.655, -6.686, 20.637], [0.178, -3.817, 20.637], [2.903, -4.843, 20.638]]}, "structure_relaxed_in_r2scan": {"lattice_angstrom": [[-1.259, -6.541, 0.0], [5.035, -4.361, 0.0], [1.233, 2.14, 37.817]], "species": ["Rh", "Rh", "Rh", "Si", "Rh", "Si", "Si", "Si", "Rh", "Rh", "Rh", "H", "H", "H", "H", "H", "H", "H", "C", "C", "C", "C", "C", "C", "C", "C", "C", "C", "C", "C", "C", "C", "C", "C", "C", "C", "C", "C", "C", "C", "C", "C", "C", "C", "C", "C", "C", "C", "C", "C", "C", "C", "C", "C", "C", "C", "C", "C", "C", "C", "C", "C", "C", "C", "C", "C", "C", "C", "C", "C", "C", "C", "C", "C", "C", "C", "C", "C", "C", "C", "C", "C", "C", "C", "C", "C", "C", "C", "C", "C", "C", "C", "C", "C", "C", "C", "C", "C", "C", "C", "C", "C", "C", "C", "C", "C", "C", "C", "C", "C", "C", "C", "C", "C", "C", "C", "C", "C", "C", "C", "C", "C", "C", "C", "C", "C", "C", "C", "C", "C", "C", "C", "C", "C", "C", "C", "C", "C", "C", "C", "C", "C", "C", "C", "C", "C", "C", "C", "C", "C", "C", "C", "C", "C", "C", "C", "C", "C", "H", "H", "H", "H", "H", "H", "H", "Rh", "Si", "Si", "Si", "Rh", "Rh", "Rh", "Si", "Rh", "Si", "Si", "Si", "Rh", "Rh", "Rh", "Si", "Rh", "Si", "Si", "Si", "Rh", "Rh", "Rh", "Si", "Rh", "Si", "Si", "Si"], "cartesian_positions_angstrom": [[3.716, -5.506, -16.463], [2.953, -2.73, -16.467], [0.928, -4.785, -16.468], [3.783, -7.978, -15.584], [0.012, -7.251, -15.293], [1.445, -2.981, -14.466], [1.886, -5.972, -14.476], [4.261, -4.093, -14.455], [-0.029, -4.7, -13.878], [2.24, -8.509, -13.874], [4.116, -6.383, -13.884], [3.774, -6.558, -11.628], [-0.004, -4.357, -11.636], [2.529, -8.718, -11.631], [2.515, -4.356, -11.608], [1.271, -2.177, -11.609], [1.26, -6.544, -11.616], [5.043, -4.366, -11.612], [2.52, -4.361, -10.507], [1.267, -2.177, -10.506], [1.261, -6.539, -10.512], [3.778, -6.545, -10.505], [3.782, -10.909, -10.509], [0.002, -4.366, -10.514], [2.521, -8.723, -10.509], [3.781, -8.0, -10.035], [3.783, -3.637, -10.028], [0.002, -1.46, -10.023], [1.258, -3.634, -10.027], [2.521, -5.816, -10.026], [1.268, -7.99, -10.027], [0.003, -5.816, -10.025], [3.777, -3.626, -8.479], [3.777, -7.992, -8.479], [1.262, -3.636, -8.474], [2.523, -5.808, -8.477], [-0.001, -1.457, -8.474], [0.002, -5.814, -8.476], [1.266, -7.994, -8.477], [1.262, -5.088, -7.959], [0.001, -2.912, -7.963], [3.779, -9.446, -7.965], [2.521, -7.262, -7.966], [2.518, -2.904, -7.961], [3.78, -5.08, -7.962], [0.003, -7.271, -7.969], [1.257, -5.091, -6.417], [-0.002, -2.907, -6.418], [3.777, -9.446, -6.421], [2.521, -7.267, -6.418], [3.776, -5.089, -6.417], [-0.003, -7.27, -6.426], [2.517, -2.906, -6.417], [1.255, -6.545, -5.911], [1.256, -2.181, -5.906], [2.515, -4.361, -5.908], [3.776, -10.9, -5.911], [3.778, -6.54, -5.899], [2.518, -8.722, -5.908], [0.0, -4.361, -5.907], [3.776, -6.546, -4.358], [-1.259, -6.548, -4.369], [1.258, -6.55, -4.368], [1.261, -2.184, -4.366], [2.516, -8.729, -4.369], [2.515, -4.365, -4.365], [-0.002, -4.37, -4.365], [3.776, -3.641, -3.854], [1.26, -8.002, -3.852], [-0.0, -5.823, -3.853], [3.775, -8.004, -3.855], [2.514, -5.819, -3.855], [1.255, -3.638, -3.856], [0.003, -1.46, -3.851], [3.777, -3.634, -2.313], [1.259, -7.995, -2.313], [0.0, -5.814, -2.313], [3.777, -7.995, -2.313], [2.518, -5.814, -2.313], [1.259, -3.634, -2.313], [0.0, -1.454, -2.313], [3.777, -9.448, -1.799], [2.518, -7.268, -1.799], [1.259, -5.088, -1.799], [0.0, -2.907, -1.799], [3.777, -5.088, -1.799], [2.518, -2.907, -1.799], [0.0, -7.268, -1.799], [3.777, -9.448, -0.257], [2.518, -7.268, -0.257], [1.259, -5.088, -0.257], [0.0, -2.907, -0.257], [3.777, -5.088, -0.257], [2.518, -2.907, -0.257], [0.0, -7.268, -0.257], [0.0, -4.361, 0.257], [3.777, -6.541, 0.257], [2.518, -4.361, 0.257], [1.259, -2.18, 0.257], [0.0, 0.0, 0.257], [2.518, -8.722, 0.257], [1.259, -6.541, 0.257], [0.0, -4.361, 1.799], [3.777, -6.541, 1.799], [2.518, -4.361, 1.799], [1.259, -2.18, 1.799], [0.0, 0.0, 1.799], [2.518, -8.722, 1.799], [1.259, -6.541, 1.799], [1.259, -3.634, 2.313], [0.0, -1.454, 2.313], [3.777, -3.634, 2.313], [1.259, -7.995, 2.313], [0.0, -5.814, 2.313], [3.777, -7.995, 2.313], [2.518, -5.814, 2.313], [1.261, -3.63, 3.853], [0.002, -1.452, 3.853], [3.78, -3.632, 3.854], [1.259, -7.992, 3.854], [0.002, -5.812, 3.853], [3.777, -7.994, 3.853], [2.52, -5.812, 3.853], [2.521, -2.904, 4.365], [0.001, -7.266, 4.366], [2.517, -7.267, 4.366], [3.778, -5.087, 4.368], [3.779, -9.447, 4.372], [1.26, -5.086, 4.367], [0.0, -2.907, 4.367], [0.004, -7.264, 5.908], [3.776, -5.08, 5.912], [2.521, -2.902, 5.908], [1.262, -5.084, 5.91], [0.0, -2.905, 5.909], [3.778, -9.443, 5.915], [2.517, -7.261, 5.909], [0.003, -4.359, 6.426], [1.26, -2.177, 6.419], [3.779, -6.535, 6.418], [2.519, -8.715, 6.424], [1.258, -6.537, 6.427], [-1.256, -6.54, 6.422], [2.517, -4.355, 6.426], [-0.001, -4.355, 7.973], [2.519, -8.719, 7.969], [1.261, -6.54, 7.973], [3.775, -6.536, 7.968], [1.261, -2.176, 7.969], [2.522, -4.361, 7.972], [3.775, -10.896, 7.972], [-0.001, -1.451, 8.446], [1.262, -3.631, 8.449], [3.774, -7.989, 8.456], [1.26, -7.994, 8.456], [0.002, -5.811, 8.45], [2.518, -5.814, 8.459], [3.776, -3.629, 8.459], [3.77, -7.986, 9.557], [1.26, -8.001, 9.558], [1.263, -3.63, 9.551], [0.006, -5.811, 9.553], [2.515, -5.811, 9.562], [3.783, -3.634, 9.561], [-0.007, -1.449, 9.573], [-0.007, -1.469, 11.816], [0.659, -6.886, 12.52], [3.087, -4.744, 12.529], [0.003, -3.699, 12.521], [2.918, -7.038, 13.278], [2.102, -2.703, 13.282], [3.786, -9.949, 13.303], [0.005, -1.473, 14.163], [1.24, -5.11, 14.515], [3.203, -3.768, 15.12], [1.431, -7.474, 15.117], [4.144, -8.435, 15.131], [1.142, -2.671, 15.99], [3.421, -6.224, 15.977], [-0.803, -6.422, 15.976], [1.246, -5.111, 16.882], [2.508, -8.742, 17.079], [-0.581, -3.063, 17.85], [3.94, -4.54, 17.853], [0.401, -7.713, 17.846], [2.4, -6.328, 18.672], [-0.38, -5.489, 18.678], [1.733, -3.512, 18.672], [2.502, -8.74, 19.566], [-0.004, -1.471, 19.785], [0.668, -6.693, 20.565], [0.164, -3.808, 20.564], [2.914, -4.821, 20.564]]}}], "notes_on_the_results": {"notes": ["at hole barriers under 0.59 eV the Fermi level is inside r²SCAN's own valence band, whose holes may hold the barrier up", "the search could add or remove atoms at the chemical potentials given, as if from a reservoir, and the interface energy includes what that gained; had the two crystals been their only source, with pure elements left over, the same cells would give 0.85 J/m², or less if those elements reacted in turn"]}, "run_times": ["structure search with the learned potential PET-MAD, 3 runs (193 to 207 atoms): 872 to 3,024 s each on 16 vCPUs (AMD EPYC, Intel Xeon).", "r²SCAN relaxation in our DFT code, 3 runs (193 to 207 atoms): 337 to 490 s each on 16 vCPUs (Intel Xeon).", "r²SCAN single point in our DFT code, 3 runs (193 to 207 atoms): 773 to 1,467 s each on 16 vCPUs (Intel Xeon)."]}